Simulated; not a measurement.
{"formula": "YMgGa", "space_group": "P-62m", "property": "Seebeck coefficient against doping and temperature", "of": {"carriers": "electrons"}, "method": {"name": "Boltzmann equation at a constant relaxation time, on HSE06's bands with spin–orbit coupling, as our own script fitted them to its levels and r²SCAN's", "program": "The DFT code and BoltzTraP2 26.3.1", "known_error": "In our tests on five undoped semimetals at 300 K, it had the wrong sign in two, and missed the measured coefficients by 8 to 79 μV/K, while it gave another, Fe₂VAl, a false gap of about 1 eV. In later tests with the DFT code on ScAs and WSi₂, whose bands overlap by over 1 eV, it had the right signs, and missed their small coefficients by up to 7 μV/K. Our only test on a doped crystal whose bands overlap by over 0.1 eV in r²SCAN was Cu₃SbSe₄, which is really a semiconductor, and there it missed measured coefficients by up to 370 μV/K."}, "notes": ["BoltzTraP2 interpolated the bands from 629 k-points that symmetry leaves distinct, and misses further points near the edges by about 1 meV.", "Each mass is that of one parabolic band with as many electrons and the same conductivity or Seebeck coefficient. Those are of the electrons alone, and count the undoped crystal's own among them.", "The values without an axis are for grains of all orientations side by side.", "While one sign of carrier conducts, the coefficient depends on how the relaxation time changes with energy, and not on its length. The second set of values has scattering in proportion to the density of states, which in doped crystals missed measurements by more, nearly always falling short, and sometimes had the wrong sign. Among undoped semimetals it had the measured sign in CoSi, NbP, NbAs, TaAs and ScAs, but on r²SCAN's bands not in Fe₂VAl.", "Doping only moves the Fermi level in the static crystal's bands, which is crude at 10²¹ per cm³. Phonon drag and polarons are left out, and whether the crystal can be so doped or so heated isn't calculated."], "caution": "Some of these results are doubtful; see the notes after them.", "structure": {"cell": {"a": 7.269, "c": 4.425}, "sites": [["Y", "3f", 0.426, 0, 0], ["Mg", "3g", 0.757, 0, 0.5], ["Ga", "1a", 0, 0, 0], ["Ga", "2d", "1/3", "2/3", 0.5]], "relaxed_in": "r²SCAN", "starting_structure": "a measured one from the Crystallography Open Database"}, "values": {"net_doping_per_cm3": [1e+18, 1e+19, 1e+20, 1e+21], "seebeck_coefficient_microvolt_per_K": {"300 K": [-11, -11, -12, -21], "600 K": [-22, -23, -25, -39], "900 K": [-28, -28, -32, -52]}, "seebeck_coefficient_with_scattering_by_density_of_states_microvolt_per_K": {"300 K": [8, 8, 8, 35], "600 K": [14, 14, 17, 41], "900 K": [13, 13, 17, 40]}, "seebeck_coefficient_by_axis_microvolt_per_K": {"a": {"300 K": [4, 4, 2, -43], "600 K": [0, 0, -6, -69], "900 K": [-12, -13, -20, -79]}, "c": {"300 K": [-20, -20, -20, -11], "600 K": [-37, -37, -36, -22], "900 K": [-38, -38, -40, -34]}}, "conductivity_over_relaxation_time_1e18_per_ohm_m_s": {"300 K": [52, 52, 54, 74], "600 K": [53, 53, 55, 75], "900 K": [55, 55, 56, 74]}, "conductivity_over_relaxation_time_by_axis_1e18_per_ohm_m_s": {"a": {"300 K": [29, 29, 29, 36], "600 K": [31, 31, 30, 41], "900 K": [33, 33, 34, 45]}, "c": {"300 K": [98, 99, 110, 150], "600 K": [97, 98, 100, 140], "900 K": [97, 98, 100, 130]}}, "undoped_seebeck_coefficient_microvolt_per_K": {"300 K": -11, "600 K": -22, "900 K": -28}, "undoped_seebeck_coefficient_with_scattering_by_density_of_states_microvolt_per_K": {"300 K": 8, "600 K": 14, "900 K": 13}, "undoped_seebeck_coefficient_by_axis_microvolt_per_K": {"a": {"300 K": 4, "600 K": 0, "900 K": -12}, "c": {"300 K": -20, "600 K": -37, "900 K": -38}}, "undoped_conductivity_over_relaxation_time_1e18_per_ohm_m_s": {"300 K": 52, "600 K": 53, "900 K": 55}, "undoped_conductivity_over_relaxation_time_by_axis_1e18_per_ohm_m_s": {"a": {"300 K": 29, "600 K": 31, "900 K": 33}, "c": {"300 K": 98, "600 K": 97, "900 K": 97}}, "undoped_carriers_of_each_sign_per_cm3": {"300 K": 2.3e+20, "600 K": 2.6e+20, "900 K": 3.3e+20}, "fermi_level_above_the_conduction_band_bottom_eV": {"300 K": [0.18, 0.19, 0.21, 0.37], "600 K": [0.17, 0.18, 0.2, 0.35], "900 K": [0.16, 0.16, 0.18, 0.32]}, "conductivity_mass_in_electron_masses": {"300 K": [0.2, 0.21, 0.23, 0.45], "600 K": [0.24, 0.24, 0.26, 0.47], "900 K": [0.3, 0.31, 0.33, 0.51]}, "seebeck_mass_in_electron_masses": {"300 K": [0.46, 0.47, 0.51, 1.0], "600 K": [0.55, 0.55, 0.59, 1.0], "900 K": [0.69, 0.69, 0.72, 1.1]}, "highest_power_factor_over_relaxation_time_1e10_W_per_m_K2_s": {"300 K": 3.3, "600 K": 12, "900 K": 20}, "doping_at_that_power_factor_per_cm3": {"300 K": 1e+21, "600 K": 1e+21, "900 K": 1e+21}, "seebeck_coefficient_at_that_power_factor_microvolt_per_K": {"300 K": -21, "600 K": -39, "900 K": -52}, "overlap_of_these_bands_eV": 0.6}, "ground_state": {"method": "r²SCAN", "program": "dft", "energy_above_hull_meV_per_atom": 0, "magnetic_order": "none"}, "notes_on_the_results": {"notes": ["The bands are r²SCAN's, corrected by a fit to HSE06's own levels at 51 k-points. Near the edges the fit misses a point that is left out of it by about 8 meV, on average.", "The bands have an overlap of 0.60 eV, against an overlap of 0.52 eV in r²SCAN with spin–orbit coupling. A narrow gap or an overlap can change much with the method, and these results with it. HSE06 was made self-consistent on a thin k-mesh, which can widen a narrow gap by about 0.05 eV.", "Within 0.3 eV of their bottom, the conduction bands have minima at a point near k = (0.22, 0.17, 0) (one valley) and at A (one valley, 0.28 eV higher). Here k is in the reciprocal axes of the conventional cell. Valleys with a barrier of under 15 meV between them count as one.", "If the real crystal has a gap, even HSE06 may leave it too narrow or closed, since the structure was relaxed without one, which can move the bonds that set it.", "The undoped crystal's own electrons and holes change the coefficient by 10 μV/K or more up to 10²⁰ per cm³ at 300 K, up to 10²¹ at 600 K and up to 10²¹ at 900 K, and the second set's often at heavier doping and lower temperature too. Those values hang on the overlap, and on giving electrons and holes the same relaxation time.", "The undoped values hang on the overlap, and the coefficient above all on the assumption that electrons and holes have the same relaxation time. At 300, 600 and 900 K the two sets disagree even in its sign, so the bands alone don't settle it.", "The highest power factor is sought among the dopings of 10¹⁷ to 10²¹ per cm³ that give the coefficient the carriers' own sign, and leave the Fermi level within 0.5 eV of the overlap. At 300, 600 and 900 K it is still rising at one of those limits. At 300, 600 and 900 K its coefficient is under 100 μV/K in size, so the carriers' own conduction of heat would leave a poor thermoelectric."]}, "run_times": {"this_property": ["r²SCAN+SOC single point with band energies, 10 runs (9 atoms, 360 k-points): from 17 s (bands at 9 k-points) to 62 s (bands at 127 k-points) on 16 vCPUs (AMD EPYC), summing to 6.2 min.", "Gaussian-process model of a hybrid's correction to the bands, 4 runs: 3 to 5 s each on 4 vCPUs (AMD EPYC), summing to 16 s.", "HSE06+SOC single point with band energies, 3 runs (9 atoms, 36 k-points, light settings): from 5.7 min (bands at 12 k-points) to 9.5 min (bands at 18 k-points) on 16 vCPUs (AMD EPYC), summing to 21 min.", "BoltzTraP2, band interpolation and Boltzmann transport (9 atoms, 24 bands, 629 irreducible k-points): 27 s on 4 vCPUs (AMD EPYC).", "BoltzTraP2, band interpolation and search for valleys (9 atoms, 24 bands, 629 irreducible k-points): 21 s on 4 vCPUs (AMD EPYC).", "Together these used 7.4 vCPU-hours."]}}